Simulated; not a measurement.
{"formula": "BaY2NiO5", "space_group": "Immm", "property": "refractive index and optical absorption", "method": {"name": "r²SCAN+U by independent particles, moved to HSE06's gap, without excitons, local fields, phonons or spin–orbit coupling", "program": "dft", "known_error": "We have no test on magnets, and in our tests on 54 other crystals with direct gaps over 1.2 eV, it missed the refractive index measured below the gap by 3% on average."}, "notes": ["In a magnet one shift for all transitions is crude, and those within an ion's own shell, which colour many such crystals, are missing.", "The onsets share the error of HSE06's gap. In our tests on 44 magnetic insulators of 3d metals, HSE06 missed the measured gap, mostly an edge of absorption, by 0.7 eV on average, and was usually too wide.", "The remaining notes are on the crystal's structure and ground state.", "A real form can lie above another if it is made at high pressure or temperature. DFT can also misrank two forms, as r²SCAN puts rutile above anatase, and hcp Co above bcc.", "In our tests on oxides of divalent Mn or Ni, the gap in r²SCAN with a U was mostly too narrow, by up to 1.8 eV.", "r²SCAN+U can choose the wrong magnetic order, or give one to a crystal that really has none."], "caution": "Some of these results are doubtful; see the notes after them.", "structure": {"cell": {"a": 3.772, "b": 5.761, "c": 11.347}, "sites": [["Ba", "2a", 0, 0, 0], ["Y", "4j", 0.5, 0, 0.297], ["Ni", "2c", 0.5, 0.5, 0], ["O", "2d", 0.5, 0, 0.5], ["O", "8l", 0, 0.2404, 0.3507]], "relaxed_in": "r²SCAN+U (U = 2.4 eV on Ni)", "starting_structure": "a measured one from the Crystallography Open Database"}, "values": {"refractive_index_at_long_wavelengths": 2.02, "electronic_permittivity": 4.06, "refractive_index_at_589_nm": 2.06, "refractive_index_at_589_nm_by_polarisation": {"along a": 2.05, "along b": 2.04, "along c": 2.08}, "birefringence_at_long_wavelengths": 0.034, "birefringence_at_589_nm": 0.038, "abbe_number": 36, "onset_of_direct_absorption_at_1_per_μm_eV": 4.59, "onset_above_band_gap_eV": 0.93, "onset_of_direct_absorption_at_10_per_μm_eV": 5.07, "direct_absorption_at_589_nm_per_μm": 0, "efficiency_of_an_ideal_solar_cell_0.5_μm_thick_by_direct_absorption_percent": 0.0}, "ground_state": {"method": "r²SCAN+U", "program": "dft", "energy_above_hull_meV_per_atom": 9, "magnetic_order": "antiferromagnetic"}, "notes_on_the_results": {"notes": ["Every transition is moved up by 0.91 eV, which makes the least direct gap 3.87 eV, as in HSE06. The band gap in HSE06 is 3.66 eV, and without phonons nothing is absorbed between the two.", "The transition across r²SCAN+U's least direct gap is forbidden or nearly so: its Kane energy 2|p|²/m is under 0.01 eV. No transition at that point up to 3.0 eV higher has a mean Kane energy of 1 eV.", "Direct absorption that is under 1 per μm, but can still matter in a thick piece, begins at the least direct gap of 3.87 eV.", "Some polarisation reaches 1 per μm at 4.41 eV, and at 4.64 eV all of them do, a spread of 0.24 eV. By axis, it is first reached at 4.41 eV along a, 4.62 eV along b and 4.61 eV along c.", "Up to 11 eV, the mean ε₂, smoothed, has peaks of 1.5 at 5.2 eV and 6.2 at 9.2 eV.", "The order of its spins splits polarisations that the given structure makes alike, so the spread of the onsets is unsure, and the birefringence may owe something to that order.", "The remaining notes are on the crystal's structure and ground state.", "The crystal lies 9 meV per atom above another structure of this formula, one built by analogy with a form of BaY₂CoO₅, in space group Pnma."]}, "run_times": {"this_property": ["HSE06 single point with band energies (18 atoms, 30 k-points, bands at 2 k-points, spin-polarised): 5.5 min on 16 vCPUs (AMD EPYC).", "r²SCAN+U single point with independent-particle optics, 2 runs (18 atoms, 200 k-points, spin-polarised): 33 s (1 k-point for the optics, 69 empty bands) and 13 min (94 empty bands) on 16 vCPUs (AMD EPYC).", "Together these used 5.0 vCPU-hours."]}}